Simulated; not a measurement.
{"formula": "CrGa2Al8", "space_group": "C2/m", "property": "electric field gradients and quadrupole couplings", "method": {"name": "r²SCAN", "program": "dft", "known_error": "In our tests on 74 crystals, none a known magnet or with a U, 83 quadrupole couplings lay typically 10% from the measured ones, but small ones can be far off, and in four salts with nearly degenerate d orbitals Fe's Mössbauer splittings were mostly 1.6 to 3 times too large."}, "notes": ["The gradients are for atoms at rest. Vzz is the tensor's principal value of largest size. A coupling is the size of eQVzz/h, for the isotope's tabulated quadrupole moment Q (Stone, IAEA, INDC(NDS)-0833, 2021). A site's number counts its element's sites in the structure's order.", "The gradients are those of the magnetic state, whose order, uneven filling of the orbitals or slight distortion can give a site a gradient or an asymmetry that the structure's symmetry forbids. Where it makes a site's atoms differ, the largest is given. An NQR line leaves out the hyperfine field of that order, which would split it.", "The remaining notes are on the crystal's structure and ground state.", "r²SCAN puts the magnetic metals Cr, Fe and Co too low in energy beside many of their compounds, so one that has been made can seem unstable, most of all where that element is among its competing phases.", "r²SCAN can give a metal moments that are too large, or that the real one lacks, and can choose the wrong order."], "caution": "Some of these results are doubtful; see the notes after them.", "structure": {"cell": {"a": 14.168, "b": 3.958, "c": 6.337, "beta": 103.39}, "sites": [["Cr", "2a", 0, 0, 0], ["Ga", "4i", 0.2816, 0, 0.3793], ["Al", "4i", 0.0897, 0, 0.432], ["Al", "4i", 0.1783, 0, 0.9001], ["Al", "4i", 0.3662, 0, 0.8357], ["Al", "4i", 0.4583, 0, 0.2742]], "relaxed_in": "r²SCAN", "starting_structure": "a calculated one from the Alexandria database"}, "values": {"sites": {"Cr": {"Vzz_1e21_V_per_m2": -1.03, "asymmetry": 0.08, "isotope": "53Cr", "quadrupole_coupling_size_MHz": 3.72, "highest_NQR_line_MHz": 1.86}, "Ga": {"Vzz_1e21_V_per_m2": -1.48, "asymmetry": 0.17, "isotope": "69Ga", "quadrupole_coupling_size_MHz": 6.1, "highest_NQR_line_MHz": 3.06}, "Al1": {"Vzz_1e21_V_per_m2": -1.09, "asymmetry": 0.84, "Vzz_axis": "along its bonds to Al and Cr", "isotope": "27Al", "quadrupole_coupling_size_MHz": 3.86, "highest_NQR_line_MHz": 1.05}, "Al2": {"Vzz_1e21_V_per_m2": -1.85, "asymmetry": 0.72, "Vzz_axis": "along its bonds to Al and Cr", "isotope": "27Al", "quadrupole_coupling_size_MHz": 6.57, "highest_NQR_line_MHz": 1.82}, "Al3": {"Vzz_1e21_V_per_m2": 0.78, "asymmetry": 0.51, "Vzz_axis": "along its bonds to Al and Ga", "isotope": "27Al", "quadrupole_coupling_size_MHz": 2.75, "highest_NQR_line_MHz": 0.79}, "Al4": {"Vzz_1e21_V_per_m2": 0.93, "asymmetry": 0.13, "Vzz_axis": "at 26° to its shortest bond (to Ga)", "isotope": "27Al", "quadrupole_coupling_size_MHz": 3.29, "highest_NQR_line_MHz": 0.983}}}, "ground_state": {"method": "r²SCAN", "program": "dft", "energy_above_hull_meV_per_atom": 60, "magnetic_order": "antiferromagnetic"}, "notes_on_the_results": {"notes": ["By Löwdin's projections, Al1's p orbital along the axis of Vzz holds 0.73 electrons, and the two across it 0.66 each on average; Al2's p orbital along the axis of Vzz holds 0.76 electrons, and the two across it 0.64 each on average; Al4's p orbital along the axis of Vzz holds 0.65 electrons, and the two across it 0.73 each on average. These counts move charge from anions to cations, so they compare only between sites with like neighbours, and to about 0.03 electron. In our tests an imbalance of under 0.2 electron followed the gradient poorly.", "At Cr and Ga, a coarser mesh of k-points may change the gradient by up to a quarter, or by 0.04 × 10²¹ V/m² where it is small.", "Where the asymmetry is near 1, Vzz's sign and axis say little."]}, "run_times": {"this_property": ["r²SCAN single point with electric field gradients, 2 runs (22 atoms, spin-polarised): 25 s (280 k-points) and 54 s (576 k-points) on 16 vCPUs (AMD EPYC).", "r²SCAN single point (22 atoms, 280 k-points, spin-polarised): 48 s on 16 vCPUs (AMD EPYC).", "Together these used 34 vCPU-minutes."]}}